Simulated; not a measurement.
{"formula": "TeSeO4", "space_group": "Cc", "property": "second-order optical susceptibility", "method": {"name": "r²SCAN perturbation theory to third order, for the electrons at low frequency with the ions held", "program": "The DFT code, with our own scripts for the figures over directions", "known_error": "In our tests on 17 crystals with gaps over 1.5 eV in r²SCAN, a main entry was typically 15% from the one measured with infrared light and at worst 3 times it, in NaNO₂, and small entries were far rougher."}, "notes": ["The response has local fields but no excitons, and keeps r²SCAN's own gap, which is about 3.6 eV on its k-mesh, though a mesh can miss the band edges.", "d is half of χ⁽²⁾, in Voigt's notation with x along a, y along b and z normal to both. Symmetry, and Kleinman's at low frequency, gives the entries that aren't listed, and all change sign in the inverted crystal.", "A powder's d is Kurtz and Perry's root mean square over orientations, which ignores phase matching. The largest d is a size, without its sign.", "The values leave out spin–orbit coupling.", "The remaining notes are on the crystal's structure and ground state.", "The gap in r²SCAN is typically 20 to 30% too narrow, by our tests.", "With spin–orbit coupling a gap in r²SCAN is usually too narrow, so it needn't be nearer the real one than the gap without."], "caution": "Some of these results are doubtful; see the notes after them.", "values": {"powder_d_pm_per_V": 5.23, "largest_d_with_pump_and_harmonic_polarised_alike_pm_per_V": 9.68, "light_polarised_for_that_d": "along a", "d_pm_per_V": {"d11": 9.67, "d33": -6.64, "d13": -3.76, "d32": 2.67, "d12": -1.87, "d31": -0.35}, "refractive_indices_for_light_polarised": {"along c": 1.853, "along b": 2.084, "at θ = 56° from z and φ = 0° from x": 2.289}, "miller_ratio_pm_per_V": 0.141}, "structure": {"cell": {"a": 8.078, "b": 12.558, "c": 4.461, "beta": 123.4}, "sites": [["Te", "4a", 0, 0.1107, 0], ["Se", "4a", 0.0015, 0.3777, 0.2584], ["O", "4a", 0.1882, 0.3902, 0.1808], ["O", "4a", 0.3147, 0.1068, 0.3124], ["O", "4a", 0.4979, 0.4528, 0.885], ["O", "4a", 0.4988, 0.2544, 0.8238]], "relaxed_in": "r²SCAN", "starting_structure": "a measured one from the Crystallography Open Database"}, "ground_state": {"method": "r²SCAN", "program": "dft", "energy_above_hull_meV_per_atom": 0, "magnetic_order": "none"}, "notes_on_the_results": {"notes": ["Miller's ratio is the powder's d over the cube of the mean linear susceptibility. The run bounds its own numerical error at 0.22 pm/V in an entry of d.", "A polar vibration, at 18 cm⁻¹, is too near zero to tell whether the crystal would distort.", "The remaining notes are on the crystal's structure and ground state.", "The crystal's structure is within 0.1 Å of space group Ima2.", "The crystal's relaxation began in space group P1 with 12 atoms in the primitive cell, and ended within 0.03 Å of the higher symmetry of space group Cc."]}, "run_times": {"this_property": ["r²SCAN DFPT Raman tensors and χ⁽²⁾ with their ground state (12 atoms, 36 k-points, 640-point k-mesh for the field's response in a reduced basis): 48 min on 16 vCPUs (AMD EPYC)."]}}